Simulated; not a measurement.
{"formula": "Ti2Mn3Fe", "space_group": "R-3m", "property": "orbital make-up of the electronic states", "method": {"name": "r²SCAN, with Löwdin's projections of the states", "program": "our DFT code", "known_error": "In our tests on 61 crystals, our DFT code and VASP agreed within 0.05 eV on a centre and 1 point on a share nine times in ten, but another choice of orbitals often changes a share by 10 to 60% of itself, and typically moves a centre by 0.1 eV, or by 0.3 for an early metal's d and 0.7 for a metal's p."}, "notes": ["Our DFT code projects the states on free atoms' orbitals, made orthogonal by Löwdin's method, and our own script averages over energy, so counts and shares are approximate.", "A shell's centre is the mean energy of the middle 80% of its filled states, over all its element's atoms, and its marks are the means around their 10% and 90% points. Its count includes its share of the bonds, so a formally empty shell has one too.", "Energies are from the Fermi level, and states are counted down to −12 eV, or −17 for Ti 3d. A shell may have gaps between its marks, so its centre is a mean and needn't be a level. Weight in a distant band can pull a mark far out, and the centre too.", "Densities of states are of both spins, and are converged to about 5%, except beside narrow peaks and in dips. Those at the Fermi level are averaged over about 0.1 eV, so beside a steep edge they take in its tail.", "The rest of the states lies in shells that aren't named, such as most elements' outer s, or in no orbital, as between the atoms. Most metals' empty p shells aren't projected on, so their neighbours' counts and shares take in part of that weight.", "The remaining notes are on the crystal's structure and ground state.", "r²SCAN puts the magnetic metals Cr, Fe and Co too low in energy beside many of their compounds, so one that has been made can seem unstable, most of all where that element is among its competing phases.", "r²SCAN can give a metal moments that are too large, or that the real one lacks, and can choose the wrong order."], "values": {"filled_shells": {"Ti 3d": {"electrons_per_atom": 2.9, "centre_eV": -1.73, "lower_mark_eV": -3.6, "upper_mark_eV": -0.7}, "Mn 3d": {"electrons_per_atom": 5.9, "centre_eV": -1.94, "lower_mark_eV": -3.7, "upper_mark_eV": -0.6}, "Fe 3d": {"electrons_per_atom": 6.9, "centre_eV": -2.15, "lower_mark_eV": -3.8, "upper_mark_eV": -0.8}}, "states_at_the_fermi_level_per_eV_per_atom": 0.46, "mean_states_per_eV_per_atom_in_ranges_from_the_fermi_level": {"−1.5 to 0 eV": 1.59, "−0.3 to 0 eV": 0.51, "0 to 0.3 eV": 0.6, "0 to 1.5 eV": 0.94}, "shares_at_the_fermi_level_percent": {"Mn 3d": 51, "Ti 3d": 21, "Fe 3d": 14, "the rest": 14}, "states_at_the_fermi_level_per_eV_per_atom_of_its_element": {"Ti 3d": 0.3, "Mn 3d": 0.47, "Fe 3d": 0.38}}, "structure": {"cell": {"a": 4.867, "c": 11.624}, "sites": [["Ti", "6c", 0, 0, 0.375], ["Mn", "9d", 0.5, 0, 0.5], ["Fe", "3a", 0, 0, 0]], "relaxed_in": "r²SCAN", "starting_structure": "a calculated one from the Alexandria database"}, "ground_state": {"method": "r²SCAN", "program": "our DFT code", "energy_above_hull_meV_per_atom": 50, "magnetic_order": "ferrimagnetic"}, "notes_on_the_results": {"notes": ["Within 1.5 eV of the Fermi level the density of states, per eV and atom and averaged over about 0.1 eV, is highest (2.74) at −1.15 eV. It stays above half of that from −1.78 to −0.68 eV, which reaches beyond those 1.5 eV. Within 1.5 eV of the Fermi level it is lowest (0.43) at −0.05 eV."]}, "run_times": {"this_property": ["Our DFT code, r²SCAN single point with density of states (6 atoms, 9×9×9 k-mesh, 17×17×17 k-mesh for the density of states, spin-polarised): 32 s on 16 vCPUs (AMD EPYC)."]}}